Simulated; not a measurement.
{"material": "Na(110) on TaN-ended TaN(0001) (ε-TaN structure)", "family": "metal films on conducting carbides and nitrides", "design": {"metal": "Na(110)", "substrate": "epsilon-TaN(0001):TaN"}, "interface": "Na(110) on TaN-ended TaN(0001) (ε-TaN structure)", "metal_structure": "bcc", "model": "A clean film on a clean face, at 0 K. It is strained to a common cell with at least six of its atoms to a layer, and never to a smaller one or a multiple of that, even where the two lattices match, so it usually meets the face at many different sites. The work of adhesion is the work to part them, or twice the metal's surface energy if that is less. The contact angle follows from it by the Young–Dupré equation.", "method": "r²SCAN+rVV10 with PAW at 450 eV, in the DFT code. The learned potential PET-MAD searched for the face's reconstruction and the film's placing, and DFT relaxed the lowest that it found, with the ceramic's lower half held and the film's outer layers rigid. There is no dipole correction. Each material's crystal and surface energy, and an insulator's band edges, were calculated once beforehand, and aren't among this design's timed runs.", "check_against_measurements": {"summary": "The work of adhesion was compared with published wetting, mostly read at second hand (Samsonov 1980, Xiao 1996, Nicholas 1998, Frage 2002, and others). Nearly all is of liquid drops, whose works were divided by 0.78, the median ratio of the liquids' measured tensions to the calculated surface energies. Only six pairs on these crystals were scored, too few for a verdict. Changes between Ag, Cu, Co and Ni on TiN were 0.89 J/m² off, against 1.68 for predicting none. The one change of substrate was 2.7 J/m² off, against a single doubtful angle for Co on ZrN, so the least change is supported only for a change of metal. On TiN and TiC, Ag, Cu, Co and Sn came out 0.5 to 1.2 J/m² too high. Pairs that reacted in the laboratory or were disputed were left out, though some are allowed here, such as Co on TiC. The angle was not scored, and the height is unchecked. Those six are all on the rock salt structure. Two that were found later, Cu on Mo₂C and Ag on Ti₂SnC, were missed by 0.1 and 0.2 J/m². The second was calculated to wet fully, so its value is just twice silver's surface energy. The other structures are unchecked, as are films of Sb, Bi and compounds.", "properties": {"work of adhesion": {"bar": "missed, with an error in a change of 1.30 J/m² where at most 0.45 was allowed, on 4 independent changes where 8 were needed", "least_change_taken_as_resolved": "1.5 J/m²"}}}, "known_limit": "The work to part is the strained film's, while the metal's surface energy is the unstrained one. The contact angle, the cap on the work of adhesion and any interface energy therefore mix the two, and may be biased where the strain changes the film's area by over 5%, as it does in this cell. The size of that bias wasn't calculated.", "warnings": ["This face's ending names its highest atoms, or an ionic crystal's highest cation, which needn't make up its whole outer plane."], "caution": "Some of these results are doubtful; see the notes after them.", "work_of_adhesion_J_per_m2": 0.53, "work_to_part_J_per_m2": 2.02, "work_to_part_before_sides_relax_J_per_m2": 2.68, "work_to_part_by_PET_MAD_J_per_m2": 1.69, "contact_angle_degrees": 0, "metal_surface_energy_J_per_m2": 0.26, "ceramic_surface_energy_mean_of_both_faces_J_per_m2": 3.96, "first_layer_above_highest_ceramic_atom_angstrom": 1.76, "first_layer_to_nearest_ceramic_atom": {"Na–Ta": {"least_angstrom": 3.06, "mean_angstrom": 3.07}, "Na–N": {"least_angstrom": 2.39, "mean_angstrom": 2.39}}, "in_the_top_angstrom_of_a_cell_of_the_bare_face": "1 Ta and 3 N", "area_angstrom2": 93.3, "film_principal_strains": [-0.0087, -0.0612], "angle_as_laid_between_film_shortest_in_plane_bond_and_face_shortest_repeat_degrees": 8.9, "k_mesh": [3, 3, 1], "crystals": ["TaN is indexed in P-62m, with a = 5.189 Å, c = 2.904 Å, as DFT relaxed it. It started from the Crystallography Open Database's entry 2106407, which PET-MAD relaxed first."], "structure_relaxed_by_PET_MAD": {"cell_angstrom": [[7.784, 4.494, 0.0], [-5.189, 8.988, 0.0], [0.0, 0.0, 29.334]], "elements": ["Ta", "Ta", "Ta", "Ta", "N", "N", "N", "N", "N", "N", "N", "N", "N", "N", "N", "N", "Ta", "Ta", "Ta", "Ta", "Ta", "Ta", "Ta", "Ta", "Ta", "Ta", "Ta", "Ta", "N", "N", "N", "N", "N", "N", "N", "N", "N", "N", "N", "N", "Ta", "Ta", "Ta", "Ta", "Ta", "Ta", "Ta", "Ta", "Ta", "Ta", "Ta", "Ta", "N", "N", "N", "N", "N", "N", "N", "N", "N", "N", "N", "N", "Ta", "Ta", "Ta", "Ta", "Ta", "Ta", "Ta", "Ta", "Na", "Na", "Na", "Na", "Na", "Na", "Na", "Na", "Na", "Na", "Na", "Na", "Na", "Na", "Na", "Na", "Na", "Na", "Na", "Na", "Na", "Na", "Na", "Na", "Na", "Na", "Na", "Na", "Na", "Na", "Na", "Na"], "positions_angstrom": [[5.191, 8.988, 12.608], [-0.005, 8.986, 12.65], [7.781, 4.496, 12.61], [2.589, 4.491, 12.606], [-0.656, 4.49, 12.669], [1.932, 8.992, 12.66], [-3.254, 8.979, 12.667], [4.524, 4.497, 12.663], [6.811, 6.169, 12.673], [1.631, 6.17, 12.665], [4.217, 10.658, 12.668], [-0.971, 10.664, 12.664], [4.218, 7.316, 12.663], [-0.969, 7.303, 12.664], [1.618, 11.811, 12.668], [1.623, 2.812, 12.67], [5.189, 5.992, 11.334], [0.002, 5.991, 11.333], [2.592, 10.487, 11.334], [2.594, 1.493, 11.335], [-0.002, 2.994, 11.336], [2.591, 7.493, 11.332], [-2.595, 7.487, 11.335], [5.185, 2.996, 11.334], [-2.594, 4.494, 9.79], [-0.002, 8.988, 9.785], [-0.0, 0.0, 9.791], [2.593, 4.493, 9.789], [-0.561, 4.495, 9.821], [2.026, 8.991, 9.822], [-3.157, 8.988, 9.82], [4.625, 4.496, 9.82], [-1.016, 1.758, 9.82], [1.58, 6.252, 9.818], [-3.61, 6.251, 9.819], [-1.014, 10.742, 9.821], [4.172, 7.231, 9.82], [-1.015, 7.232, 9.822], [1.577, 11.725, 9.82], [1.578, 2.734, 9.82], [5.189, 5.992, 8.369], [-0.0, 5.992, 8.369], [2.594, 10.486, 8.369], [2.594, 1.498, 8.369], [-0.0, 2.996, 8.369], [2.594, 7.49, 8.369], [-2.594, 7.49, 8.369], [5.189, 2.996, 8.369], [-2.595, 4.494, 6.877], [-0.0, 8.988, 6.877], [-0.0, 0.001, 6.877], [2.594, 4.494, 6.877], [-0.566, 4.495, 6.921], [2.028, 8.988, 6.921], [-3.161, 8.988, 6.921], [4.623, 4.495, 6.921], [-1.014, 1.757, 6.923], [1.58, 6.251, 6.923], [-3.609, 6.251, 6.923], [-1.014, 10.745, 6.923], [4.174, 7.231, 6.92], [-1.015, 7.231, 6.92], [1.58, 11.725, 6.92], [1.58, 2.737, 6.92], [5.19, 5.993, 5.5], [0.0, 5.993, 5.5], [2.595, 10.487, 5.5], [2.595, 1.499, 5.5], [-0.002, 2.997, 5.5], [2.592, 7.49, 5.5], [-2.597, 7.49, 5.5], [5.187, 2.997, 5.5], [10.385, 12.015, 14.409], [5.207, 11.93, 14.423], [2.574, 10.532, 14.423], [5.19, 14.952, 14.413], [2.609, 16.468, 14.44], [-0.036, 12.021, 14.421], [2.64, 19.455, 14.41], [5.172, 6.01, 14.437], [2.936, 6.107, 17.762], [7.118, 10.176, 17.905], [3.603, 9.476, 17.788], [7.785, 13.467, 16.779], [4.178, 12.974, 17.788], [0.656, 12.248, 17.914], [4.828, 16.346, 17.771], [1.276, 15.684, 17.895], [9.254, 12.098, 20.857], [5.687, 11.537, 20.857], [2.12, 10.975, 20.857], [6.336, 14.907, 20.857], [2.768, 14.345, 20.857], [-0.799, 13.784, 20.857], [3.417, 17.716, 20.857], [5.038, 8.166, 20.857], [2.93, 6.2, 23.834], [7.146, 10.132, 23.834], [3.579, 9.571, 23.834], [7.795, 13.503, 23.834], [4.228, 12.941, 23.834], [0.66, 12.379, 23.834], [4.876, 16.311, 23.834], [1.309, 15.75, 23.834]]}, "structure_relaxed_by_DFT": {"cell_angstrom": [[7.784, 4.494, 0.0], [-5.189, 8.988, 0.0], [0.0, 0.0, 29.334]], "elements": ["Ta", "Ta", "Ta", "Ta", "N", "N", "N", "N", "N", "N", "N", "N", "N", "N", "N", "N", "Ta", "Ta", "Ta", "Ta", "Ta", "Ta", "Ta", "Ta", "Ta", "Ta", "Ta", "Ta", "N", "N", "N", "N", "N", "N", "N", "N", "N", "N", "N", "N", "Ta", "Ta", "Ta", "Ta", "Ta", "Ta", "Ta", "Ta", "Ta", "Ta", "Ta", "Ta", "N", "N", "N", "N", "N", "N", "N", "N", "N", "N", "N", "N", "Ta", "Ta", "Ta", "Ta", "Ta", "Ta", "Ta", "Ta", "Na", "Na", "Na", "Na", "Na", "Na", "Na", "Na", "Na", "Na", "Na", "Na", "Na", "Na", "Na", "Na", "Na", "Na", "Na", "Na", "Na", "Na", "Na", "Na", "Na", "Na", "Na", "Na", "Na", "Na", "Na", "Na"], "positions_angstrom": [[5.19, 8.988, 12.528], [-0.001, 8.988, 12.534], [7.783, 4.495, 12.528], [2.593, 4.494, 12.528], [-0.648, 4.494, 12.633], [1.945, 8.991, 12.627], [-3.244, 8.984, 12.631], [4.537, 4.495, 12.63], [6.81, 6.179, 12.635], [1.624, 6.18, 12.629], [4.215, 10.671, 12.632], [-0.975, 10.674, 12.626], [4.216, 7.305, 12.631], [-0.972, 7.3, 12.628], [1.619, 11.8, 12.63], [1.622, 2.808, 12.632], [5.189, 5.993, 11.334], [0.001, 5.992, 11.333], [2.593, 10.487, 11.333], [2.594, 1.497, 11.333], [-0.0, 2.996, 11.336], [2.594, 7.492, 11.332], [-2.595, 7.489, 11.334], [5.188, 2.997, 11.332], [-2.594, 4.494, 9.77], [-0.0, 8.988, 9.77], [0.0, 0.0, 9.769], [2.594, 4.494, 9.769], [-0.561, 4.494, 9.811], [2.031, 8.989, 9.811], [-3.156, 8.988, 9.81], [4.627, 4.495, 9.811], [-1.017, 1.761, 9.811], [1.578, 6.254, 9.81], [-3.611, 6.254, 9.81], [-1.016, 10.748, 9.81], [4.173, 7.228, 9.81], [-1.016, 7.228, 9.811], [1.578, 11.722, 9.81], [1.578, 2.733, 9.811], [5.189, 5.992, 8.369], [0.0, 5.992, 8.369], [2.594, 10.486, 8.369], [2.594, 1.498, 8.369], [0.0, 2.996, 8.369], [2.594, 7.49, 8.369], [-2.594, 7.49, 8.369], [5.189, 2.996, 8.369], [-2.595, 4.494, 6.877], [-0.0, 8.988, 6.877], [-0.0, 0.001, 6.877], [2.594, 4.494, 6.877], [-0.566, 4.495, 6.921], [2.028, 8.988, 6.921], [-3.161, 8.988, 6.921], [4.623, 4.495, 6.921], [-1.014, 1.757, 6.923], [1.58, 6.251, 6.923], [-3.609, 6.251, 6.923], [-1.014, 10.745, 6.923], [4.174, 7.231, 6.92], [-1.015, 7.231, 6.92], [1.58, 11.725, 6.92], [1.58, 2.737, 6.92], [5.19, 5.993, 5.5], [0.0, 5.993, 5.5], [2.595, 10.487, 5.5], [2.595, 1.499, 5.5], [-0.002, 2.997, 5.5], [2.592, 7.49, 5.5], [-2.597, 7.49, 5.5], [5.187, 2.997, 5.5], [10.376, 12.012, 14.391], [5.209, 11.952, 14.401], [2.574, 10.516, 14.401], [5.193, 14.953, 14.393], [2.605, 16.48, 14.409], [-0.028, 11.99, 14.393], [2.623, 19.472, 14.393], [5.177, 5.992, 14.407], [2.898, 6.112, 17.687], [7.092, 10.134, 17.833], [3.627, 9.485, 17.704], [7.778, 13.471, 17.079], [4.142, 12.966, 17.7], [0.678, 12.311, 17.837], [4.872, 16.336, 17.695], [1.29, 15.715, 17.808], [9.256, 12.096, 20.815], [5.688, 11.534, 20.815], [2.121, 10.972, 20.815], [6.337, 14.904, 20.815], [2.769, 14.343, 20.815], [-0.798, 13.781, 20.815], [3.418, 17.713, 20.815], [5.04, 8.164, 20.815], [2.932, 6.198, 23.791], [7.148, 10.13, 23.791], [3.58, 9.568, 23.791], [7.796, 13.5, 23.791], [4.229, 12.938, 23.791], [0.661, 12.377, 23.791], [4.878, 16.309, 23.791], [1.31, 15.747, 23.791]]}, "work_of_adhesion_is_capped": "The calculated work to part is larger than the metal's own work of cohesion, so the work of adhesion is the latter. The work to part is the interface's, and a margin of under about 0.1 J/m² doesn't settle which would break first.", "notes_on_the_results": {"warnings": ["The first layer's atoms have moved sideways against one another by 1.6 Å in rms, so that layer has turned or rearranged under the rest of the film, and the results are for that structure. In PET-MAD this placing takes 1.69 J/m² to part, against a median of 1.58 for all 16."]}, "run_times": ["search of a film's placings with PET-MAD (104 atoms): 82 s on 16 vCPUs (AMD EPYC).", "r²SCAN+rVV10 relaxation of a slab, 6 runs (32 to 104 atoms): 26 to 388 s each on 16 vCPUs (AMD EPYC, Intel Xeon)."]}